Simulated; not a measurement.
{"formula": "Pb3IrO7", "space_group": "Cmcm", "property": "relaxed structure and formation energy", "method": {"name": "r²SCAN", "program": "The DFT code, and the DFT code for spin–orbit coupling, in r²SCAN's locally collinear form", "known_error": "On oxides and halides in our tests, it missed measured formation enthalpies by 0.07 eV per atom and volumes by 1% on average. Its competing phases and elements may have used any of our builds. Put on one zero, their energies agreed within 0.13 meV per atom in nine of ten, but about one magnetic run in fifty ended in another state."}, "notes": ["A learned potential took the relaxation's first steps, and DFT finished it. No distortion of lower symmetry was looked for, except any that an order of spins or orbitals brings, so the crystal may be unstable against one.", "The values with spin–orbit coupling rest on a further run, with no atom moved and the spins started along c. All the others leave it out. In our tests on four compounds of Pb, formation energies lay 0.12 eV per atom below measured enthalpies on average without the coupling, and 0.03 below with it.", "The hull is built from a list of measured and predicted phases of these elements, in the same method. Most of those were relaxed by a learned potential and then loosely by DFT, which in a few left the potential's cell as it was.", "In our tests the cohesive energies of 22 transition metals missed by 0.4 eV per atom on average, and a compound carries its elements' errors in proportion.", "Without spin–orbit coupling, which lowers free atoms of Tl, Pb, Bi and Po, the cohesive energy is too high.", "A label such as Pb1 counts that element's sites, in the structure's order.", "The formation energy is relative to fcc Pb, fcc Ir and O₂ molecules.", "Its gap is called direct or indirect in the zone of the magnetic cell, which is twice as large as the crystal's primitive cell and folds its bands.", "Its two gaps alone don't show whether spin–orbit coupling has inverted the bands.", "The magnetic orders were compared without spin–orbit coupling, which is strong on Ir, and can change which is lowest.", "r²SCAN can choose the wrong magnetic order, or give one to a crystal that really has none."], "caution": "Some of these results are doubtful; see the notes after them.", "structure": {"cell": {"a": 10.5, "b": 7.585, "c": 7.474}, "sites": [["Pb", "4a", 0, 0, 0], ["Pb", "8g", 0.2229, 0.2729, 0.25], ["Ir", "4b", 0, 0.5, 0], ["O", "4c", 0, 0.4146, 0.25], ["O", "8g", 0.1581, 0.0031, 0.25], ["O", "16h", 0.1292, 0.3158, 0.5258]], "relaxed_in": "r²SCAN", "before_relaxation": {"source": "a calculated one from the Alexandria database", "space_group": "Cmcm", "cell": {"a": 10.646, "b": 7.665, "c": 7.646}, "sites": [["Pb", "4a", 0, 0, 0], ["Pb", "8g", 0.2233, 0.2727, 0.25], ["Ir", "4b", 0, 0.5, 0], ["O", "4c", 0, 0.4216, 0.25], ["O", "8g", 0.1528, 0.0024, 0.25], ["O", "16h", 0.1265, 0.3146, 0.5238]]}}, "values": {"formation_energy_eV_per_atom": -1.043, "energy_above_hull_meV_per_atom": 24, "cohesive_energy_eV_per_atom": 4.27, "band_gap_eV": 0.12, "gap_is_direct": false, "least_direct_gap_eV": 0.16, "density_g_per_cm3": 10.33, "volume_Å3_per_atom": 13.53, "magnetic_order": "antiferromagnetic", "kind_of_order_is_decided_in_this_method": true, "net_moment_μB_per_formula_unit": 0.0, "formation_energy_with_spin_orbit_eV_per_atom": -0.972, "band_gap_with_spin_orbit_eV": 0.07, "dimensions_of_bonding": 3, "is_polar": false, "nearest_neighbours_Å": {"Ir–O": 1.96, "Pb–O": 2.15}, "neighbours": {"Pb1": "8 O (4 at 2.50 and 4 at 2.76 Å)", "Pb2": "7 O at 2.15 to 2.58 Å [distorted PbO₇ pentagonal bipyramid]", "Ir": "6 O (4 at 1.96 and 2 at 1.98 Å) [IrO₆ octahedron, angles 82 to 98°]", "O1": "2 Ir at 1.98 Å (142° apart) and 2 Pb at 2.58 Å", "O2": "4 Pb (1 at 2.15, 1 at 2.16 and 2 at 2.50 Å, the nearest two 126° apart)", "O3": "1 Ir at 1.96 Å and 3 Pb (1 at 2.31, 1 at 2.38 and 1 at 2.76 Å)"}, "shortest_distances_of_other_pairs_Å": {"Pb–Ir": 3.45, "Pb–Pb": 3.64, "Ir–Ir": 3.74}, "lowest_mixture_of_other_formulas": [{"formula": "Pb2Ir2O7", "space_group": "Fd-3m", "share_of_atoms": 0.5, "formation_energy_eV_per_atom": -1.102, "structure_is_from": "the Materials Project"}, {"formula": "PbO2", "space_group": "P4_2/mnm", "share_of_atoms": 0.341, "formation_energy_eV_per_atom": -0.964, "structure_is_from": "the Materials Project"}, {"formula": "Pb3O4", "space_group": "P4_2/mbc", "share_of_atoms": 0.159, "formation_energy_eV_per_atom": -1.166, "structure_is_from": "the Materials Project"}], "energy_above_that_mixture_meV_per_atom": 22}, "notes_on_the_results": {"notes": ["Through its 8 O, Pb1 shares edges with 10 Pb and 2 Ir. Through its 7 O, Pb2 shares edges with 6 Pb and 2 Ir, and corners with 3 Pb and 2 Ir. Through its 6 O, Ir shares edges with 6 Pb, and corners with 4 Pb and 2 Ir (Ir–O–Ir 142°).", "The crystal lies 24 meV per atom above another structure of this formula, one built by analogy with a form of Nd₃IrO₇, in space group Cmcm too but with its atoms arranged differently. That structure has a formation energy of −1.067 eV per atom and 13.5 Å³ per atom, and is listed with 22 atoms in its primitive cell. On its own mesh of k-points, that structure's gap is zero in r²SCAN.", "The relaxed crystal is itself among the listed phases, one from Alexandria.", "Without a U, the gap in r²SCAN of a compound with moments on an open d shell can be several times too narrow.", "The two runs' gaps are 0.07 eV with the coupling and 0.12 eV without it. The gap with the coupling is given as it stands, so its difference from the ground state's own gap includes the change of PAW data. With the coupling, single spins ended up to 29° from their starting order and axis, so its changes include that.", "With spin–orbit coupling, Ir's spin density can point many ways within each atom, and r²SCAN has no unique form for that. The run with it takes the locally collinear form, which follows the spin's direction at each point. The gap and Ir's spin can depend strongly on that choice, and on the code. The projected form, which is the DFT code's default and takes only the spin along one axis, tends to give narrower gaps, and the multicollinear form wider ones. None is known to be the most accurate. We haven't tested this form's energies or densities of states against another code."]}, "run_times": {"relaxation_and_ground_state": ["The learned potential PET-MAD, first guess at the structure, which DFT may not use (22 atoms): 15 s on 4 vCPUs (AMD EPYC).", "r²SCAN single point, 4 runs (22 atoms): from 24 s (60 k-points, light settings) to 46 s (60 k-points, spin-polarised, light settings) on 4 vCPUs (Intel Xeon), summing to 2.3 min.", "r²SCAN single point, 13 runs (spin-polarised): from 4 s (22 atoms, 72 k-points, light settings) to 2.3 min (44 atoms, 160 k-points) on 16 vCPUs, summing to 6.4 min.", "r²SCAN relaxation, 4 runs: from 16 s (22 atoms, 128 k-points, 6 steps) to 65 s (44 atoms, 75 k-points, spin-polarised, 6 steps) on 16 vCPUs, summing to 2.1 min.", "r²SCAN single point with band energies, 3 runs (44 atoms, 160 k-points, spin-polarised): from 38 s (bands at 25 k-points) to 1.7 min (bands at 30 k-points) on 16 vCPUs, summing to 3.4 min.", "r²SCAN single point with band energies (44 atoms, 24 k-points, bands at 14 k-points, spin-polarised): 44 s on 16 vCPUs (Intel Xeon).", "r²SCAN+SOC single point with band energies (44 atoms, 24 k-points, bands at 14 k-points, with a search for the band edges over many further k-points): 4.3 min on 16 vCPUs (AMD EPYC).", "Together these used 4.7 vCPU-hours."]}}